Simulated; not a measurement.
{"formula": "LaIrGa", "space_group": "P-62m", "property": "orbital make-up of the electronic states", "method": {"name": "r²SCAN, with Löwdin's projections of the states", "program": "our DFT code", "known_error": "In our tests on 61 crystals, our DFT code and VASP agreed within 0.05 eV on a centre and 1 point on a share nine times in ten, but another choice of orbitals often changes a share by 10 to 60% of itself, and typically moves a centre by 0.1 eV, or by 0.3 for an early metal's d and 0.7 for a metal's p."}, "notes": ["Our DFT code projects the states on free atoms' orbitals, made orthogonal by Löwdin's method, and our own script averages over energy, so counts and shares are approximate.", "A shell's centre is the mean energy of the middle 80% of its filled states, over all its element's atoms, and its marks are the means around their 10% and 90% points. Its count includes its share of the bonds, so a formally empty shell has one too.", "Energies are from the Fermi level, and states are counted down to −12 eV, or −17 for La 5d, Ga 4s and Ga 4p. A shell may have gaps between its marks, so its centre is a mean and needn't be a level. Weight in a distant band can pull a mark far out, and the centre too.", "Densities of states are of both spins, and are converged to about 5%, except beside narrow peaks and in dips. Those at the Fermi level are averaged over about 0.1 eV, so beside a steep edge they take in its tail.", "The rest of the states lies in shells that aren't named, such as most elements' outer s, or in no orbital, as between the atoms. Most metals' empty p shells aren't projected on, so their neighbours' counts and shares take in part of that weight.", "The d shell of La is wide enough to take in part of the neighbours' states, so its weight in the filled states and at the Fermi level can be too high.", "The f shell of La is empty in the free atom, so its count is mixed in from other states, and its weight in the filled states and at the Fermi level depends much on the projection.", "These states are calculated without spin–orbit coupling, which would split Ir 5d."], "caution": "The crystal's structure or ground state is in some doubt; see the notes after the results.", "values": {"filled_shells": {"La 5d": {"electrons_per_atom": 2.2, "centre_eV": -2.78, "lower_mark_eV": -6.0, "upper_mark_eV": -0.4}, "La 4f": {"electrons_per_atom": 0.2, "centre_eV": -1.87, "lower_mark_eV": -3.5, "upper_mark_eV": -0.2}, "Ir 5d": {"electrons_per_atom": 8.0, "centre_eV": -2.41, "lower_mark_eV": -3.7, "upper_mark_eV": -1.3}, "Ga 4s": {"electrons_per_atom": 1.2, "centre_eV": -6.38, "lower_mark_eV": -8.7, "upper_mark_eV": -1.9}, "Ga 4p": {"electrons_per_atom": 2.0, "centre_eV": -2.96, "lower_mark_eV": -8.4, "upper_mark_eV": -0.3}}, "states_at_the_fermi_level_per_eV_per_atom": 0.87, "mean_states_per_eV_per_atom_in_ranges_from_the_fermi_level": {"−1.5 to 0 eV": 0.53, "−0.3 to 0 eV": 0.75, "0 to 0.3 eV": 0.64, "0 to 1.5 eV": 0.51}, "shares_at_the_fermi_level_percent": {"Ga 4p": 32, "La 5d": 32, "Ir 5d": 21, "La 4f": 5, "Ga 4s": 2, "the rest": 9}, "states_at_the_fermi_level_per_eV_per_atom_of_its_element": {"La 5d": 0.82, "La 4f": 0.12, "Ir 5d": 0.54, "Ga 4s": 0.053, "Ga 4p": 0.85}}, "structure": {"cell": {"a": 7.201, "c": 4.186}, "sites": [["La", "3f", 0.4173, 0, 0], ["Ir", "1a", 0, 0, 0], ["Ir", "2d", "1/3", "2/3", 0.5], ["Ga", "3g", 0.77, 0, 0.5]], "relaxed_in": "r²SCAN", "starting_structure": "a calculated one from the Alexandria database"}, "ground_state": {"method": "r²SCAN", "program": "our DFT code", "energy_above_hull_meV_per_atom": 31, "magnetic_order": "none"}, "notes_on_the_results": {"notes": ["Within 1.5 eV of the Fermi level the density of states, per eV and atom and averaged over about 0.1 eV, is highest (0.90) at −0.05 eV. It stays above half of that from −0.47 to +0.93 eV. Within 1.5 eV of the Fermi level it is lowest (0.33) at +1.30 eV.", "The remaining notes are on the crystal's structure and ground state.", "The crystal lies 31 meV per atom above another structure of this formula, one built by analogy with a form of CeIrGa, in space group Pnma."]}, "run_times": {"this_property": ["Our DFT code, r²SCAN single point with density of states (9 atoms, 324 k-points, 1,936-point k-mesh for the density of states): 25 s on 16 vCPUs (AMD EPYC)."]}}